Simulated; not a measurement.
{"formula": "Y2GaSbO7", "space_group": "Imma", "property": "Mössbauer parameters", "of": {"nucleus": "121Sb"}, "method": {"name": "r²SCAN", "program": "dft", "known_error": "In our tests its isomer shifts missed 16 measured ones by 0.5 mm/s on average, and its quadrupole couplings missed 83 measured ones of various elements, three of them Sb's, by 10% in the median."}, "notes": ["The parameters are for atoms at rest. Velocities are for the γ ray of 37.13 keV. The coupling is eQVzz, for the ground level's tabulated quadrupole moment Q of −543 mb (Stone, IAEA, INDC(NDS)-0833, 2021).", "The isomer shift is against InSb, from the density at the nucleus by a straight line that is fitted to the measured shifts of 16 sites. In our tests that line put InSb itself at +0.47 mm/s, and not at zero. How well it ranks similar crystals hasn't been tested.", "Spin–orbit coupling is left out, which can move the gradients at and beside Sb. In our tests it moved some heavy elements' by next to nothing, and Bi's in Bi₂Se₃ by over half.", "The remaining notes are on the crystal's structure and ground state.", "The gap in r²SCAN is typically 20 to 30% too narrow, by our tests."], "structure": {"cell": {"a": 7.149, "b": 7.274, "c": 10.174}, "sites": [["Y", "4a", 0, 0, 0], ["Y", "4c", 0.25, 0.25, 0.25], ["Ga", "4d", 0.25, 0.25, 0.75], ["Sb", "4b", 0, 0, 0.5], ["O", "4e", 0, 0.25, 0.1263], ["O", "4e", 0, 0.25, 0.4194], ["O", "4e", 0, 0.25, 0.8331], ["O", "16j", 0.2046, 0.0391, 0.6257]], "relaxed_in": "r²SCAN", "starting_structure": "a guess, made by putting other elements into another crystal's structure, and relaxing or resizing it with learned potentials"}, "values": {"sites": {"Sb": {"isomer_shift_mm_per_s": 8.02, "quadrupole_coupling_mm_per_s": -6.02, "Vzz_1e21_V_per_m2": 13.7, "asymmetry": 0.31, "Vzz_axis": "along b"}}}, "ground_state": {"method": "r²SCAN", "program": "dft", "energy_above_hull_meV_per_atom": 2, "magnetic_order": "none"}, "notes_on_the_results": {"notes": ["By Löwdin's projections, Sb's valence shell holds 0.97 s and 1.77 p electrons, of which the p orbital along the axis of Vzz holds 0.58 electrons, and the two across it 0.60 each on average. These counts move charge from anions to cations, so they compare only between sites with like neighbours, and to about 0.03 electron. In our tests an imbalance of under 0.2 electron followed the gradient poorly. In a few test crystals an s electron was worth about −19 mm/s of shift, and a p electron +1."]}, "run_times": {"this_property": ["r²SCAN single point with electric field gradients (22 atoms, 144 k-points): 15 s on 4 vCPUs (AMD EPYC).", "r²SCAN single point (22 atoms, 144 k-points): 30 s on 4 vCPUs (AMD EPYC).", "Together these used 3.0 vCPU-minutes."]}}